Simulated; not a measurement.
{"formula": "PdCu4Ga4", "space_group": "I4/mmm", "property": "optical response and colour of a metal", "method": {"name": "r²SCAN", "program": "dft", "known_error": "In our tests on 21 metals, its reflectance near 633 nm missed the measured one by 4 percentage points in the median, but by 19 to 28 in copper, TiN and AuAl₂, and in an earlier test by 38 in VN."}, "notes": ["The spectrum is that of independent particles, without local fields or spin–orbit coupling. The free electrons' damping isn't calculated, but taken as 0.1 eV. The transitions between bands are smeared by 0.1 eV, and their lifetimes, which would smooth peaks and dips, are left out.", "A reflectance is a flat surface's at normal incidence, and the colour is that of its mirror reflection in daylight. They and ε are means over polarisations. The film is free-standing and has that mean ε, and the sunlight is AM1.5G. The sphere is far smaller than the wavelength, and a value for a range is a mean over photon energy.", "r²SCAN puts the filled d bands of Cu too high, so any transitions from them begin too low, in a true metal by some tenths of an eV.", "The lowest plasmon is taken as the first energy at which ε₁ rises through zero with an ε₂ under 2, or under 5 if that zero is sharp. The strongest peak of energy loss can lie far higher. Over 8 eV ε₁ often grazes zero, so the plasmon can be many eV wide, and another zero could have counted. Its energy hasn't been tested against measurement."], "structure": {"cell": {"a": 8.023, "c": 3.772}, "sites": [["Pd", "2a", 0, 0, 0], ["Cu", "8h", 0.3282, 0.3282, 0], ["Ga", "8i", 0.3205, 0, 0]], "relaxed_in": "r²SCAN", "starting_structure": "a calculated one from the Alexandria database"}, "values": {"unscreened_plasma_energy_of_free_electrons_eV": 8.07, "least_unscreened_plasma_energy_over_polarisations_eV": 8.01, "polarisation_of_plasmon_and_onset": "none, as they are those of the mean ε", "lowest_plasmon_eV": 15.19, "interband_onset_eV": null, "reflectance_percent": {"450 nm": 62, "550 nm": 68, "633 nm": 72, "650 nm": 73}, "permittivity_at_633_nm": {"ε1": -16, "ε2": 17}, "interband_ε2": {"0.5 eV": 55, "0.75 eV": 26, "1 eV": 36, "1.25 eV": 34, "1.5 eV": 24, "2 eV": 16, "3 eV": 12, "5 eV": 7.2}, "plasmonic_quality_−ε1/ε2_at_633_nm": 0.91, "colour_CIELAB": {"L*": 86, "a*": 2, "b*": 5, "C*": 5}, "sunlight_absorbed_by_an_opaque_piece_percent": 24, "daylight_through_a_10_nm_film_percent": 24, "width_of_hyperbolic_range_eV": 0.0, "absorption_of_a_small_sphere_in_water_um2_per_um3": {"400 to 700 nm": 15, "700 to 1350 nm": 2.6}, "mean_interband_ε2_from_800_to_2500_nm": 32}, "ground_state": {"method": "r²SCAN", "program": "dft", "energy_above_hull_meV_per_atom": 108, "magnetic_order": "none"}, "notes_on_the_results": {"notes": ["The free electrons' plasma energy is 8.07 eV (8.0 across c and 8.2 along c). With the transitions between bands, the lowest plasmon lies at 15.19 eV, where the mean ε₁ rises through zero and ε₂, with the free electrons' part, is 0.82.", "Up to 8 eV, the mean ε₂ of the transitions between bands has a local peak of 37 at 1.1 eV. It is already over 1 at 0.3 eV, the lowest energy that is looked at, so no onset is given. A clear window, in which it stays under 1 just above the plasmon, is looked for only where the plasmon lies under 5 eV.", "At 633 nm, depending on the polarisation, it reflects 74% across c and 69% along c, a contrast of 5 points.", "The absorption of a small sphere of it in water has no strong, clear peak between 0.5 and 5 eV, but rises to 74 μm² per μm³ by 5 eV. The sphere's plasmon needs ε₁ near −3.5 and a small ε₂."]}, "run_times": {"this_property": ["r²SCAN single point with independent-particle optics (9 atoms, 648 k-points, 118 bands, k·p interpolation between the k-points): 64 s on 4 vCPUs (AMD EPYC)."]}}